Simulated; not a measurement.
{"formula": "MoCo2Zn2", "space_group": "Cmmm", "property": "magnetic ordering temperature, exchange couplings and magnons", "method": {"name": "r²SCAN linear response, with a classical Monte Carlo", "program": "The DFT code and UppASD 6.0.2"}, "notes": ["The spins are turned slightly, with all the electrons free to relax, and the energy is mapped on E = −Σ J e·e over pairs of unit vectors, so a positive J favours parallel spins.", "The model leaves out anisotropy, which can hold a collinear order against a small gain.", "The Curie–Weiss temperature is much rougher than an ordering temperature, and can have the wrong sign where couplings compete.", "A coupling's neighbours are the number of such pairs that an atom of its first site has, on average.", "The remaining notes are on the crystal's structure and ground state.", "r²SCAN puts the magnetic metals Cr, Fe and Co too low in energy beside many of their compounds, so one that has been made can seem unstable, most of all where that element is among its competing phases.", "r²SCAN can give a metal moments that are too large, or that the real one lacks, and can choose the wrong order."], "caution": "Some of these results are doubtful; see the notes after them.", "structure": {"cell": {"a": 2.71, "b": 17.982, "c": 2.74}, "sites": [["Mo", "2a", 0, 0, 0], ["Co", "4j", 0, 0.4041, 0.5], ["Zn", "4i", 0, 0.1862, 0]], "relaxed_in": "r²SCAN", "starting_structure": "a calculated one from the Alexandria database"}, "values": {"neel_temperature_K": 420, "mean_field_temperature_K": 707, "curie_weiss_temperature_K": -670, "model_keeps_the_order": false, "magnon_bandwidth_meV": null, "mean_spins_with_what_they_induce_μB": {"Co": 1.31}, "chief_couplings": [{"pair": "Co–Co", "distance_Å": 2.71, "neighbours": 2, "spins": "opposed", "J_meV": -39.5}, {"pair": "Co–Co", "distance_Å": 2.74, "neighbours": 2, "spins": "opposed", "J_meV": -38.4}, {"pair": "Co–Co", "distance_Å": 3.45, "neighbours": 1, "spins": "opposed", "J_meV": -28.3}, {"pair": "Co–Co", "distance_Å": 3.85, "neighbours": 4, "spins": "parallel", "J_meV": -0.9}, {"pair": "Co–Co", "distance_Å": 4.39, "neighbours": 1, "spins": "parallel", "J_meV": 3.3}, {"pair": "Co–Co", "distance_Å": 4.39, "neighbours": 1, "spins": "parallel", "J_meV": 1.5}, {"pair": "Co–Co", "distance_Å": 5.17, "neighbours": 4, "spins": "opposed", "J_meV": 1.6}, {"pair": "Co–Co", "distance_Å": 5.7, "neighbours": 1, "spins": "opposed", "J_meV": 2.5}, {"pair": "Co–Co", "distance_Å": 5.7, "neighbours": 1, "spins": "parallel", "J_meV": 1.1}]}, "ground_state": {"method": "r²SCAN", "program": "dft", "energy_above_hull_meV_per_atom": 127, "magnetic_order": "antiferromagnetic"}, "notes_on_the_results": {"notes": ["In this calculation it is a metal.", "All of one atom's couplings add up to: Co +180 meV. In such a sum each counts as positive where it favours this order. The model fades them out between 12 and 24 Å, and each sum is of the faded ones, though the chief couplings are given whole. In the model, parallel spins lie 178 meV per spin above this order, with the structure held.", "Cooled in UppASD, the model ends in a spiral or canted state, 0.77 meV per spin below this order. That gain is 0.8% of the cooled state's energy. In that state the Co–Co pairs at 2.71 Å that are opposed in this order have a mean cosine of −0.98, and the Co–Co pairs at 5.70 Å that are opposed in this order have a mean cosine of +0.01.", "In a classical Monte Carlo (UppASD) the cooled state orders at 420 K, against 707 K in mean field. That state isn't the collinear order that was calculated, but is nearly level with it and has no net moment either, so its temperatures are taken for the crystal's.", "The response is on a k-mesh of 700 points, with a smearing of 0.1 eV.", "A metal's distant couplings converge slowly. In our test on 142 metals of up to 16 atoms, by the force theorem, a k-mesh 1.5 times as fine, with the couplings faded out by 36 Å, changed the mean-field temperature by a median 1%. It changed those stiffnesses and magnon speeds that we would give as values by a median 3%, and one in ten by over 14%, and it reversed the order's stability against small turns in 9 of the metals."]}, "run_times": {"this_property": ["r²SCAN single point (10 atoms, 128 k-points, spin-polarised, light settings): 14 s on 4 vCPUs (AMD EPYC).", "r²SCAN single point with exchange couplings (10 atoms, 700 k-points, spin-polarised): 22 min on 8 vCPUs (Intel Xeon).", "UppASD, classical Heisenberg Monte Carlo temperature scan with the model's ground state (4 spins and 3,448 couplings per cell, supercells of some thousands of spins): 55 min on 4 vCPUs (Intel Xeon).", "Together these used 6.7 vCPU-hours."]}}